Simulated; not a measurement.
{"series": "Rh through monolayer h-BN with a single B vacancy, under biaxial tension", "what_changes": "the strain", "about": "These values are gathered from the members' own records, and the series may have further members that aren't given here. A pair of members is compared in the methods that have both. The methods disagree on it if two put it in opposite orders, each by more than any stated margin, and it's otherwise too close to tell if one is within that margin. Signs are counted likewise. A percentage is null where the mean size is within the margin. Agreement between methods doesn't show that they're right.", "quantities": [{"quantity": "the barrier for one neutral atom to pass through, from where it lands on the upper face (0 where it falls into the opening; a low one can hide a deep trap, as it leaves out the energy to get away), in eV", "methods_and_checks": ["Plane-wave PAW DFT in our DFT code, on a neutral, free-standing sheet. r²SCAN+rVV10 (in TaS₂ and NbS₂, rev-vdW-DF2) relaxed the minima and paths, which the learned potential PET-MAD-S 1.6 proposed, and the other functionals are single points at its structures. The barriers are unchecked, as we found no measured one for a metal's passage through a known opening. Against related measurements, mostly on supported sheets or bulk crystals, r²SCAN+rVV10 missed two of our marks. Taking a top under the free atom's energy plus 0.3 eV as passable, it gave 4 of 5 reported outcomes (3 of them inferred with DFT's help), but not the only one that was blocked, Au at bilayer silica. For K on graphene it gave a binding 46% (0.46 eV) stronger, and a height just over 7% lower, than those on graphite, against marks of 25% and 7%. It met our marks on 6 bond lengths in graphene's holes (1.2% off on average; 4 are EXAFS fits of N-doped carbon powders) and on adatoms' sites and magnetism (5 of 6 right, but not Co's site). The search can miss a lower path or minimum. A second one, with other random starts and twice the effort, moved 5 of 58 random cases' barriers by over 0.1 eV: one down by 0.4 eV (53%), and four up by 8 to 14%. Another learned potential led DFT to a barrier over 0.1 eV lower in 2 of 27 (by 4 to 5%), and to such a deeper minimum in 1 of 28 (by 7% of its binding). Cells about twice as large moved 10 barriers by 0.05 eV on average (1.5% of their mean, but 45% of the smallest), and their binding energies by up to 7%, though the cases that depend most on the k-mesh weren't among them. In 4 cases VASP, on the same structures, differed by up to 0.02 eV in the barrier (at most 8%) and up to 0.13 eV in the binding energy (29% of that one)."], "members": [{"member": "0%", "note": "In r²SCAN+rVV10 the opening holds the atom 7.5 eV more tightly than the perfect sheet does, so getting away costs more than passing.", "r²SCAN+rVV10": 2.57, "HSE06+rVV10": 2.69, "rev-vdW-DF2": 2.48, "RPBE": 2.64}, {"member": "2%", "note": "In r²SCAN+rVV10 the opening holds the atom 7.3 eV more tightly than the perfect sheet does, so getting away costs more than passing.", "r²SCAN+rVV10": 2.09, "HSE06+rVV10": 2.17, "rev-vdW-DF2": 2.04, "RPBE": 2.26}, {"member": "4%", "note": "In r²SCAN+rVV10 the opening holds the atom 7.2 eV more tightly than the perfect sheet does, so getting away costs more than passing.", "r²SCAN+rVV10": 1.52, "HSE06+rVV10": 1.57, "rev-vdW-DF2": 1.47, "RPBE": 1.68}, {"member": "6%", "note": "In r²SCAN+rVV10 the opening holds the atom 7.0 eV more tightly than the perfect sheet does, so getting away costs more than passing.", "r²SCAN+rVV10": 1.11, "HSE06+rVV10": 1.17, "rev-vdW-DF2": 1.05, "RPBE": 1.21}], "agreement": {"margin": 0.1, "all methods": {"on_each_member's_sign": {"agree": 4, "disagree": 0}, "on_each_pair's_order": {"agree": 6, "disagree": 0}}, "HSE06+rVV10 against r²SCAN+rVV10": {"on_each_member's_sign": {"agree": 4, "disagree": 0}, "on_each_pair's_order": {"agree": 6, "disagree": 0}, "mean_difference": 0.0775, "mean_absolute_difference_as_percent_of_the_mean_size": 4.3, "mean_absolute_difference_in_changes_between_members_as_percent_of_their_mean_size": 4.6}, "rev-vdW-DF2 against r²SCAN+rVV10": {"on_each_member's_sign": {"agree": 4, "disagree": 0}, "on_each_pair's_order": {"agree": 6, "disagree": 0}, "mean_difference": -0.0625, "mean_absolute_difference_as_percent_of_the_mean_size": 3.4, "mean_absolute_difference_in_changes_between_members_as_percent_of_their_mean_size": 2.6}, "RPBE against r²SCAN+rVV10": {"on_each_member's_sign": {"agree": 4, "disagree": 0}, "on_each_pair's_order": {"agree": 6, "disagree": 0}, "mean_difference": 0.125, "mean_absolute_difference_as_percent_of_the_mean_size": 6.9, "mean_absolute_difference_in_changes_between_members_as_percent_of_their_mean_size": 7.3}}}, {"quantity": "the atom's binding energy in the deepest minimum that was found at the opening with the sheet's atoms in their places, from the free atom (positive where it binds), in eV", "methods_and_checks": ["Plane-wave PAW DFT in our DFT code, on a neutral, free-standing sheet. r²SCAN+rVV10 (in TaS₂ and NbS₂, rev-vdW-DF2) relaxed the minima and paths, which the learned potential PET-MAD-S 1.6 proposed, and the other functionals are single points at its structures. The barriers are unchecked, as we found no measured one for a metal's passage through a known opening. Against related measurements, mostly on supported sheets or bulk crystals, r²SCAN+rVV10 missed two of our marks. Taking a top under the free atom's energy plus 0.3 eV as passable, it gave 4 of 5 reported outcomes (3 of them inferred with DFT's help), but not the only one that was blocked, Au at bilayer silica. For K on graphene it gave a binding 46% (0.46 eV) stronger, and a height just over 7% lower, than those on graphite, against marks of 25% and 7%. It met our marks on 6 bond lengths in graphene's holes (1.2% off on average; 4 are EXAFS fits of N-doped carbon powders) and on adatoms' sites and magnetism (5 of 6 right, but not Co's site). The search can miss a lower path or minimum. A second one, with other random starts and twice the effort, moved 5 of 58 random cases' barriers by over 0.1 eV: one down by 0.4 eV (53%), and four up by 8 to 14%. Another learned potential led DFT to a barrier over 0.1 eV lower in 2 of 27 (by 4 to 5%), and to such a deeper minimum in 1 of 28 (by 7% of its binding). Cells about twice as large moved 10 barriers by 0.05 eV on average (1.5% of their mean, but 45% of the smallest), and their binding energies by up to 7%, though the cases that depend most on the k-mesh weren't among them. In 4 cases VASP, on the same structures, differed by up to 0.02 eV in the barrier (at most 8%) and up to 0.13 eV in the binding energy (29% of that one)."], "members": [{"member": "0%", "r²SCAN+rVV10": 8.48, "HSE06+rVV10": 8.48, "rev-vdW-DF2": 8.99, "RPBE": 7.99}, {"member": "2%", "r²SCAN+rVV10": 8.46, "HSE06+rVV10": 8.44, "rev-vdW-DF2": 9.01, "RPBE": 7.87}, {"member": "4%", "r²SCAN+rVV10": 8.51, "HSE06+rVV10": 8.44, "rev-vdW-DF2": 9.1, "RPBE": 7.92}, {"member": "6%", "r²SCAN+rVV10": 8.49, "HSE06+rVV10": 8.36, "rev-vdW-DF2": 9.12, "RPBE": 7.94}], "agreement": {"margin": 0.1, "all methods": {"on_each_member's_sign": {"agree": 4, "disagree": 0}, "on_each_pair's_order": {"agree": 0, "disagree": 1, "too_close_to_tell": 5}}, "HSE06+rVV10 against r²SCAN+rVV10": {"on_each_member's_sign": {"agree": 4, "disagree": 0}, "on_each_pair's_order": {"agree": 0, "disagree": 0, "too_close_to_tell": 6}, "mean_difference": -0.055, "mean_absolute_difference_as_percent_of_the_mean_size": 0.6, "mean_absolute_difference_in_changes_between_members_as_percent_of_their_mean_size": null}, "rev-vdW-DF2 against r²SCAN+rVV10": {"on_each_member's_sign": {"agree": 4, "disagree": 0}, "on_each_pair's_order": {"agree": 0, "disagree": 0, "too_close_to_tell": 6}, "mean_difference": 0.57, "mean_absolute_difference_as_percent_of_the_mean_size": 6.7, "mean_absolute_difference_in_changes_between_members_as_percent_of_their_mean_size": null}, "RPBE against r²SCAN+rVV10": {"on_each_member's_sign": {"agree": 4, "disagree": 0}, "on_each_pair's_order": {"agree": 0, "disagree": 0, "too_close_to_tell": 6}, "mean_difference": -0.555, "mean_absolute_difference_as_percent_of_the_mean_size": 6.5, "mean_absolute_difference_in_changes_between_members_as_percent_of_their_mean_size": null}}}]}